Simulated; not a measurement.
{"film": "amorphous In–Ga–Zn oxide (In:Ga:Zn = 1:2:1)", "defect": "an oxygen vacancy", "method": "Plane-wave PAW DFT in VASP 6.6.1, with the potentials In_d, Ga_d_GW, Zn, O and H, at 450 eV, in a periodic amorphous cell of about 72 metal atoms, made self-consistent at the one k-point (¼, ¼, ¼). Each run begins with a rough one in PBEsol, which in a charged cell gives a BRMIX warning, as it starts from neutral atoms. Every run is a single point at a structure that r²SCAN relaxed in our DFT code, in a cell that a learned potential had quenched. A defect's structure is a minimum from a search about one site. It needn't be the lowest there, nor its charge the stable one. The cell has one defect for about 100 O, and a uniform background cancels any charge. Its O are matched to the perfect film's by the least movement, which also names any vacant site, and a distance from the defect is from the nearest of that site and its H. r²SCAN and LAK are meta-GGAs, and HSE06 is a screened hybrid. A quadrupole coupling, as NMR sees it, is C_Q = eQV_zz/h, where V_zz is the largest principal value in size of the electric field gradient at the nucleus, with the atoms at rest and no spin. η is that tensor's asymmetry, from 0 to 1, and near 1 the sign of C_Q means little. Q is 2.85783 for ²H, −25.58 for ¹⁷O, 772 for ¹¹⁵In, 107 for ⁷¹Ga and 122 for ⁶⁷Zn, in mb (Pyykkö, Mol. Phys. 116, 1328, 2018), the last good to 8%. The cores are frozen, so their polarisation is left out. The atoms described are any H, any hydroxyl's O, the nearest metal to any H on metal and, where electrons are trapped, the nearby metal or pair of metals whose spheres gain most s electrons in r²SCAN. Beside an H, those must also match the metals that hold the electrons in our DFT code. If that leaves no O or no metal, the most changed one is added, which is that within 4 Å whose 1s level the defect moves most, up or down. In, Ga and Zn count as bonded to O within 2.65, 2.35 and 2.5 Å, and to H within 2.45, 2.2 and 2.25, and H to O within 1.3.", "film's_making": "The film is modelled by 8 cubic, periodic and stoichiometric cells of 171 atoms, with no surface and no hydrogen of their own. A learned potential cooled each from a melt, at 10 K/ps from 1,900 to 700 K, at no pressure. r²SCAN relaxed the cells to zero pressure, though a cube keeps a shear stress of about 1 GPa, and aged them: it put a vacancy (neutral, and +2) or a proton at each O, or a hydride beside each metal atom, relaxed, undid that and relaxed again, and kept any form that was over 0.04 eV lower with no O–O or metal–metal bond. A wider search can still find lower ones. A sputtered or ALD film isn't made so, and its structure may differ.", "known_errors": "Against PySCF's r²SCAN with all electrons in 11 small molecules, the gradients at In, Ga and Zn were on average 10 to 12% too small with the usual potentials, and 2 to 4% with semicore ones, which free the next s and p shells. With either they were about 4% too small at O, and 3% too large at H. In four cells of amorphous InGaZnO₄, semicore potentials raised In's by 10%, Ga's by 9% and Zn's by 4%. No value here is corrected for that. In five defects' cells with the usual potentials, a cutoff of 600 eV or four k-points moved an element's in r²SCAN by under 1% on average. No larger cell was tried, and no second code has repeated a film.", "lab_check": "Against seven measured couplings of Zn, Ga and O in crystalline oxides and hydroxides, r²SCAN's median miss was 20%, which misses our bar of 15%, LAK's 20% and HSE06's 18%. r²SCAN's were 20 to 26% too small at three Ga, 43% at the one Zn, and up to 17% too large at three O. With semicore potentials, which we tried afterwards, its median miss was 18%. We found none at In or H, or in a film.", "series": "Quadrupole couplings: oxygen vacancies in amorphous In–Ga–Zn oxide (In:Ga:Zn = 1:2:1)", "cell": {"name": "cell 4, site 90", "atoms_with_no_defect": "In18 Ga36 Zn18 O99", "side_Å": 12.97, "film's_density_g/cm³": 5.66}, "charge": "0", "metals_about_the_vacant_site_in_the_perfect_film": "GaZn3", "atoms_within_4_Å_of_the_defect_or_described_below,_by_their_numbers_in_this_cell,_xyz_in_Å": "the vacant site: 0.00 0.00 0.00; Zn 59: 0.51 -1.04 -0.96; Zn 61: -0.60 1.40 -0.32; Zn 67: 0.97 0.15 1.25; O 92: -1.19 -1.99 -0.64; O 74: -2.14 0.69 1.08; Ga 44: -2.48 -1.07 0.35; O 144: -1.39 1.18 -2.09; O 73: 0.90 -1.71 2.21; O 156: 0.32 1.33 2.67; O 132: 1.34 -0.55 -2.67; O 118: 1.33 -2.87 -0.04; O 121: 2.93 -0.34 1.30; O 72: -1.08 3.25 0.19; In 3: -0.41 -3.19 1.28; O 142: -2.12 -2.11 1.88; O 166: -3.44 -0.24 -1.06; Ga 23: 2.65 -2.17 1.21; In 9: -0.10 0.65 -3.60; In 6: -1.65 1.13 3.15; O 88: 1.88 3.41 -0.61; O 107: -1.40 -1.17 -3.54", "nuclei": [{"nucleus": "¹⁷O of atom 92", "is": "the most changed O within 4 Å", "neighbours_(and_how_many_O_each_metal_has)": "Ga at 1.87 Å (5 O), Zn at 1.97 Å (3 O), Zn at 2.04 Å (4 O), In at 2.40 Å (6 O)", "from_the_defect_Å": 2.4, "in_the_perfect_film": "Ga at 1.92 Å (5 O), Zn at 1.92 Å (4 O), Zn at 1.95 Å (4 O), In at 2.41 Å (6 O)", "moved_from_there_Å": 0.27, "in_the_perfect_film_in_r²SCAN": {"C_Q_MHz": 2.02, "η": 0.64}, "C_Q_MHz": {"r²SCAN": 2.9, "LAK": 2.81, "HSE06": 2.86}, "η": {"r²SCAN": 0.23, "LAK": 0.28, "HSE06": 0.3}}, {"nucleus": "⁶⁷Zn of atom 67", "is": "a metal with a share of the trapped electrons", "neighbours": "O at 1.96, 2.02 and 2.09 Å; nearest metal Zn at 2.55 Å", "from_the_defect_Å": 1.59, "in_the_perfect_film": "O at 1.91, 1.94, 1.97 and 1.99 Å; nearest metal Ga at 2.85 Å", "moved_from_there_Å": 0.39, "s_electrons_gained_in_r²SCAN": 0.08, "in_the_perfect_film_in_r²SCAN": {"C_Q_MHz": 17.5, "η": 0.57}, "C_Q_MHz": {"r²SCAN": 19.1, "LAK": 19.8, "HSE06": 20.3}, "η": {"r²SCAN": 0.27, "LAK": 0.33, "HSE06": 0.36}}], "other_atoms_within_4_Å": {"columns": "the atom (and its neighbours), its distance from the defect in Å, C_Q in MHz in the perfect film in r²SCAN, the same here in r²SCAN, LAK and HSE06, and η here in r²SCAN", "rows": ["Zn 59 (3 O, was 4 O) 1.51 -26.4 21.2 22.0 22.2 0.98", "Zn 61 (3 O, was 4 O) 1.56 39.6 23.3 24.2 24.5 0.22", "O 74 (InGa2Zn) 2.49 3.93 -2.60 -2.55 -2.71 0.93", "Ga 44 (5 O) 2.72 11.9 25.2 25.3 26.0 0.74", "O 144 (InZn2) 2.78 4.28 4.86 4.59 4.98 0.38", "O 73 (In2GaZn) 2.94 -2.00 -2.85 -2.63 -2.97 0.49", "O 156 (InGaZn) 3.00 5.02 5.31 4.85 5.56 0.27", "O 132 (In2Zn) 3.04 5.81 6.03 5.52 6.32 0.33", "O 118 (InGa2Zn) 3.17 1.13 -1.52 -1.42 -1.57 0.43", "O 121 (Ga2Zn) 3.22 5.24 5.31 4.89 5.51 0.61", "O 72 (GaZn2) 3.43 3.26 3.44 3.20 3.56 0.74", "In 3 (6 O) 3.46 133 -98 -96 -103 0.97", "O 142 (InGa2) 3.53 6.71 6.12 5.82 6.31 0.35", "O 166 (InGa2) 3.60 5.89 5.15 4.94 5.26 0.48", "Ga 23 (5 O) 3.63 9.3 8.5 8.5 8.8 0.99", "In 9 (6 O) 3.66 -206 -201 -202 -214 0.85", "In 6 (5 O) 3.73 -104 -119 -117 -124 0.43", "O 88 (Ga2Zn) 3.94 5.09 5.38 5.00 5.58 0.70", "O 107 (InGa2) 3.98 5.28 5.22 4.92 5.38 0.37"]}, "run_times": ["r²SCAN ground state, with core levels and field gradients, in VASP, 2 runs (170 to 171 atoms): 1,137 to 1,310 s each on 16 vCPUs (AMD EPYC).", "LAK ground state, with core levels and field gradients, in VASP (170 atoms): 852 s on 16 vCPUs (Intel Xeon).", "HSE06 ground state, with core levels and field gradients, in VASP (170 atoms): 4,160 s on 16 vCPUs (Intel Xeon)."]}